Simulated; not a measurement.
{"formula": "Na2Co(H2P2O7)2·4H2O", "space_group": "P2_1/m", "property": "magnetic ground state among collinear orders", "method": {"name": "r²SCAN+U+rVV10 (U = 2.3 eV on Co)", "program": "dft", "known_error": "On oxides and halides with a U in our tests, it told rightly whether a magnet has a net moment or is an antiferromagnet in 158 of 184, missed measured ordered moments by 0.3 μB on average, and gave an order to 10 of 11 that really have none. Its competing phases and elements may have used any of our builds. Put on one zero, their energies agreed within 0.13 meV per atom in nine of ten, but about one magnetic run in fifty ended in another state."}, "notes": ["The moments are spins alone, and a site's is that within a sphere whose radius is about 0.4 of its atom's shortest bond.", "In our tests on oxides, the gap in r²SCAN with a U missed measured ones by 0.5 eV on average, and was about as often too wide as too narrow."], "caution": "Some of these results are doubtful; see the notes after them.", "values": {"magnetic_order": "antiferromagnetic", "kind_of_order_is_decided_in_this_method": false, "net_moment_μB_per_formula_unit": 0.0, "site_moments_μB": {"Co": [2.65, -2.65]}, "list_of_orders": [{"order": "the ground state's order (spins opposed in all of the Co–Co pairs at 7.24 Å, all at 7.33 Å and none at 7.82 Å)", "energy_meV_per_magnetic_atom": -0.1}, {"order": "spins opposed in all of the Co–Co pairs at 7.24 Å, all at 7.33 Å and all at 7.82 Å", "energy_meV_per_magnetic_atom": -0.1}, {"order": "spins opposed in none of the Co–Co pairs at 7.24 Å, all at 7.33 Å and none at 7.82 Å", "energy_meV_per_magnetic_atom": -0.1}, {"order": "spins opposed in none of the Co–Co pairs at 7.24 Å, all at 7.33 Å and all at 7.82 Å", "energy_meV_per_magnetic_atom": -0.1}, {"order": "parallel spins", "energy_meV_per_magnetic_atom": 0}]}, "structure": {"cell": {"a": 7.82, "b": 11.445, "c": 8.977, "beta": 112}, "sites": [["Na", "2e", 0.0172, 0.25, 0.0466], ["Na", "2e", 0.7553, 0.25, 0.5901], ["Co", "2e", 0.473, 0.25, 0.2372], ["H", "2e", 0.0821, 0.25, 0.391], ["H", "2e", 0.8725, 0.25, 0.3073], ["H", "4f", 0.1092, 0.1813, 0.785], ["H", "4f", 0.1591, 0.5194, 0.8368], ["H", "4f", 0.2532, 0.5024, 0.3769], ["H", "4f", 0.3777, 0.181, 0.4853], ["H", "4f", 0.3753, 0.6828, 0.9731], ["P", "4f", 0.3017, 0.5107, 0.1489], ["P", "4f", 0.2991, 0.501, 0.6682], ["O", "2e", 0.0393, 0.25, 0.7913], ["O", "2e", 0.4362, 0.25, 0.4579], ["O", "2e", 0.5557, 0.25, 0.0418], ["O", "2e", 0.985, 0.25, 0.2863], ["O", "4f", 0.1486, 0.0279, 0.7381], ["O", "4f", 0.201, 0.583, 1.002], ["O", "4f", 0.2587, 0.561, 0.2932], ["O", "4f", 0.2634, 0.0729, 0.5213], ["O", "4f", 0.2785, 0.1196, 0.1359], ["O", "4f", 0.3164, 0.6297, 0.6441], ["O", "4f", 0.4842, 0.0424, 0.8104]], "relaxed_in": "r²SCAN+U+rVV10 (U = 2.3 eV on Co)", "starting_structure": "a calculated one from the Materials Project"}, "ground_state": {"method": "r²SCAN+U+rVV10", "program": "dft", "energy_above_hull_meV_per_atom": 16}, "notes_on_the_results": {"notes": ["By their coarse meshes of k-points, the list's energies can be several meV off.", "The magnetic order is undecided, since the lowest states are too close to rank with confidence. One of them has a net moment of 3.0 μB per formula unit, and the values are for another. Spins are opposed in all of the Co–Co pairs at 7.24 Å and in all at 7.33 Å. The spins form alternating (010) layers, 5.7 Å apart. With its spins parallel, the net moment is 3.00 μB per formula unit, which counts the spin outside the spheres too. The spins lie 7.2 Å or more apart and hardly couple, so they would be paramagnetic at all but the lowest temperatures.", "This is the lowest state found from 11 collinear starts. The list's distances and energies, per Co, are from rougher runs with fewer k-points, on the structure relaxed from parallel spins. With the full k-points, and relaxed only where that promised a gain, this state lies 0.1 meV per Co below parallel spins. Relaxing this order promised next to no gain, so its structure is the one to which the parallel start relaxed. The list leaves out further states, from −0.1 up.", "The electrons with a U may settle in several states, and this is the lowest that a search found in this cell."]}}